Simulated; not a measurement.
{"formula": "C11H14AuCl4NOS", "space_group": "P-1", "property": "band gap", "method": {"name": "HSE06, without phonons or spin–orbit coupling, but for the values that name the coupling", "program": "dft", "known_error": ""}, "notes": ["The change that spin–orbit coupling makes to the gap is from HSE06 made self-consistent with it.", "Coordinates of k are in the reciprocal axes of the conventional cell."], "structure": {"cell": {"a": 7.183, "b": 10.227, "c": 11.746, "alpha": 98.48, "beta": 106.91, "gamma": 105.69}, "sites": [["N", "2i", 0.0422, 0.1867, 0.3359], ["H", "2i", 0.0412, 0.4511, 0.1534], ["H", "2i", 0.0485, 0.7779, 0.7325], ["H", "2i", 0.0847, 0.6858, 0.3276], ["H", "2i", 0.1325, 0.5199, 0.7709], ["H", "2i", 0.1706, 0.2823, 0.8511], ["H", "2i", 0.2031, 0.0482, 0.8568], ["H", "2i", 0.1581, 0.7042, 0.0865], ["H", "2i", 0.2049, 0.3818, 0.4659], ["H", "2i", 0.2043, 0.4851, 1.0052], ["H", "2i", 0.2171, 0.8896, 0.9876], ["H", "2i", 0.3035, 0.8838, 0.5057], ["H", "2i", 0.4124, 0.5765, 0.9639], ["H", "2i", 0.4297, 0.7511, 0.1371], ["H", "2i", 0.4509, 0.8697, 0.9767], ["Au", "2i", 0.4879, 0.2848, 0.2618], ["C", "2i", 0.0331, 0.0484, 0.3214], ["C", "2i", 0.0733, 0.1934, 0.7745], ["C", "2i", 0.0704, 0.7883, 0.3266], ["C", "2i", 0.0939, 0.0634, 0.7787], ["C", "2i", 0.1198, 0.5806, 0.8513], ["C", "2i", 0.1751, 0.0296, 0.4231], ["C", "2i", 0.1791, 0.2705, 0.44], ["C", "2i", 0.1956, 0.8988, 0.4268], ["C", "2i", 0.2648, 0.5764, 0.9726], ["C", "2i", 0.2943, 0.8141, 0.9713], ["C", "2i", 0.2902, 0.7147, 0.0559], ["O", "2i", 0.1857, 0.7259, 0.8471], ["S", "2i", 0.311, 0.188, 0.5312], ["Cl", "2i", 0.2096, 0.1989, 0.0828], ["Cl", "2i", 0.2308, 0.6249, 0.5595], ["Cl", "2i", 0.4708, 0.5073, 0.269], ["Cl", "2i", 0.4989, 0.9388, 0.7441]], "relaxed_in": "r²SCAN+rVV10", "starting_structure": "a measured one from the Crystallography Open Database"}, "values": {"band_gap_eV": 2.84, "gap_type": "indirect, but nearly direct", "valence_top_at": "zone-boundary point k = (0, 0.5, −0.5)", "conduction_bottom_at": "zone-boundary point k = (−0.5, 0.5, 0.5)", "least_direct_gap_eV": 2.86, "least_direct_gap_at": "zone-boundary point k = (0, 0.5, −0.5)", "band_gap_with_spin_orbit_eV": 2.9, "least_direct_gap_with_spin_orbit_eV": 2.92}, "ground_state": {"method": "r²SCAN+rVV10", "program": "dft", "energy_above_hull_meV_per_atom": 180, "band_gap_eV": 1.86, "band_gap_with_spin_orbit_eV": 1.9, "magnetic_order": "none"}, "run_times": {"this_property": ["HSE06 single point with band energies, 2 runs (66 atoms): 47 s (12 k-points, bands at 6 k-points) and 2.0 min (8 k-points, bands at 2 k-points) on 32 vCPUs (Intel Xeon).", "HSE06+SOC single point with band energies (66 atoms, 8 k-points, bands at 2 k-points): 4.3 min on 32 vCPUs (Intel Xeon).", "Together these used 3.8 vCPU-hours."]}}